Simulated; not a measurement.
{"formula": "ThNiSn", "space_group": "F-43m", "property": "band gap", "method": {"name": "HSE06, without phonons or spin–orbit coupling, but for the values that name the coupling", "program": "dft", "known_error": "In our tests on eight compounds of Cr, Fe, Co or Ni without moments, HSE06's gap was always wider than the measured one, by 0.5 to 2.3 eV, about as much as it lay above plain r²SCAN's."}, "notes": ["HSE06's band edges were sought on its k-mesh, at points where the ground state's bands lie at or near their edges, and where its own levels pointed to a narrower gap. So a place that symmetry doesn't fix is usually taken from those bands, and is only rough.", "The change that spin–orbit coupling makes to the gap is from HSE06 made self-consistent with it.", "Coordinates of k are in the reciprocal axes of the conventional cell.", "The remaining notes are on the crystal's structure and ground state.", "The ground state's two gaps alone don't show whether spin–orbit coupling has inverted the bands."], "caution": "Some of these results are doubtful; see the notes after them.", "values": {"band_gap_eV": 0.56, "gap_type": "indirect", "valence_top_at": "X", "conduction_bottom_at": "near k = (0.67, 0, 0)", "least_direct_gap_eV": 0.62, "least_direct_gap_at": "X", "band_gap_with_spin_orbit_eV": 0.2, "least_direct_gap_with_spin_orbit_eV": 0.27}, "structure": {"cell": {"a": 6.561}, "sites": [["Th", "4a", 0, 0, 0], ["Ni", "4c", 0.25, 0.25, 0.25], ["Sn", "4b", 0.5, 0.5, 0.5]], "relaxed_in": "r²SCAN", "starting_structure": "a measured one from the Crystallography Open Database"}, "ground_state": {"method": "r²SCAN", "program": "dft", "energy_above_hull_meV_per_atom": 0, "band_gap_eV": 0.45, "band_gap_with_spin_orbit_eV": 0.15, "magnetic_order": "none"}, "notes_on_the_results": {"notes": ["In so narrow a gap the coupling may have inverted the bands, which this calculation doesn't check.", "The remaining notes are on the crystal's structure and ground state.", "Learned potentials relaxed some other structures of this formula and put them higher, and DFT didn't calculate them, so one may still be lower."]}, "run_times": {"this_property": ["HSE06 single point with band energies, 2 runs (3 atoms, 6×6×6 k-mesh, bands at 1 k-point): 12 to 13 s each on 16 vCPUs (AMD EPYC).", "HSE06+SOC single point (3 atoms, 6×6×6 k-mesh): 43 s on 16 vCPUs (AMD EPYC).", "HSE06+SOC single point with band energies, 3 runs (3 atoms, 6×6×6 k-mesh): from 78 s (bands at 1 k-point) to 1.7 min (bands at 3 k-points) on 16 vCPUs (AMD EPYC), summing to 4.4 min.", "Together these used 89 vCPU-minutes."]}}